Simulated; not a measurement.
{"formula": "LaY5Te6", "space_group": "C2/m", "property": "optical response and colour of a metal", "method": {"name": "r²SCAN+rVV10", "program": "dft", "known_error": "In our tests on 21 metals, its reflectance near 633 nm missed the measured one by 4 percentage points in the median, but by 19 to 28 in copper, TiN and AuAl₂, and in an earlier test by 38 in VN."}, "notes": ["The spectrum is that of independent particles, without local fields or spin–orbit coupling. The free electrons' damping isn't calculated, but taken as 0.1 eV. The transitions between bands are smeared by 0.1 eV, and their lifetimes, which would smooth peaks and dips, are left out.", "A reflectance is a flat surface's at normal incidence, and the colour is that of its mirror reflection in daylight. They and ε are means over polarisations. The film is free-standing and has that mean ε, and the sunlight is AM1.5G. The sphere is far smaller than the wavelength, and a value for a range is a mean over photon energy. The dip is the lowest clear local minimum from 390 to 750 nm, and its place is only rough.", "r²SCAN+rVV10 misplaces the f levels of La, so the transitions from or to them are unreliable.", "The lowest plasmon is taken as the first energy at which ε₁ rises through zero with an ε₂ under 2, or under 5 if that zero is sharp. The strongest peak of energy loss can lie far higher. Over 8 eV ε₁ often grazes zero, so the plasmon can be many eV wide, and another zero could have counted. Its energy hasn't been tested against measurement."], "values": {"unscreened_plasma_energy_of_free_electrons_eV": 4.82, "least_unscreened_plasma_energy_over_polarisations_eV": 4.45, "polarisation_of_plasmon_and_onset": "in the direction in which the crystal conducts best", "lowest_plasmon_eV": 15.82, "interband_onset_eV": null, "reflectance_percent": {"450 nm": 10, "550 nm": 24, "633 nm": 42, "650 nm": 46}, "permittivity_at_633_nm": {"ε1": -1.9, "ε2": 3.3}, "dip_in_reflectance": {"wavelength_nm": 470, "reflectance_percent": 9}, "interband_ε2": {"0.5 eV": 16, "0.75 eV": 5.0, "1 eV": 3.0, "1.25 eV": 2.5, "1.5 eV": 2.7, "2 eV": 2.9, "3 eV": 1.7, "5 eV": 9.1}, "plasmonic_quality_−ε1/ε2_at_633_nm": 0.59, "colour_CIELAB": {"L*": 58, "a*": 16, "b*": 32, "C*": 36}, "sunlight_absorbed_by_an_opaque_piece_percent": 44, "daylight_through_a_10_nm_film_percent": 75, "width_of_hyperbolic_range_eV": 0.0, "absorption_of_a_small_sphere_in_water_um2_per_um3": {"400 to 700 nm": 28, "700 to 1350 nm": 17}, "mean_interband_ε2_from_800_to_2500_nm": 4.4}, "structure": {"cell": {"a": 7.574, "b": 13.15, "c": 7.586, "beta": 109.47}, "sites": [["La", "2a", 0, 0, 0], ["Y", "2d", 0, 0.5, 0.5], ["Y", "4g", 0, 0.3334, 0], ["Y", "4h", 0, 0.1575, 0.5], ["Te", "4i", 0.2617, 0, 0.7499], ["Te", "8j", 0.2416, 0.3272, 0.7417]], "relaxed_in": "r²SCAN+rVV10", "starting_structure": "a calculated one from the Alexandria database"}, "ground_state": {"method": "r²SCAN+rVV10", "program": "dft", "energy_above_hull_meV_per_atom": 32, "magnetic_order": "none"}, "notes_on_the_results": {"notes": ["The free electrons' plasma energy is 4.82 eV (5.0 at 33° from a, 5.0 at 13° from c and 4.5 along b). The plasmon is given for light polarised in the direction in which the crystal conducts best. That polarisation's ε₁ first rises through zero at 2.28 eV, but with an ε₂ of 2.5 that is too damped to count as a plasmon. With such a loss a zero counts only if its width is under a fifth of its energy, and this one's width is 0.90 eV. The lowest zero that is sharp, or has little loss, is the plasmon at 15.82 eV.", "Up to 8 eV, the mean ε₂ of the transitions between bands has a local peak of 9.5 at 5.4 eV. For light polarised in the direction in which the crystal conducts best, the ε₂ of the transitions between bands is already over 1 at 0.3 eV, the lowest energy that is looked at, so no onset is given. A clear window, in which it stays under 1 just above the plasmon, is looked for only where the plasmon lies under 5 eV.", "At 633 nm, depending on the polarisation, the reflectance runs from 41 to 45%, a contrast of 3 points by the unrounded values.", "Between 0.5 and 5 eV, a small sphere of it in water absorbs with its most prominent peak at 1.81 eV, where its cross-section for each volume is 56 μm² per μm³ and ε is −3.0 + 3.2i for the polarisation that absorbs most. The sphere's plasmon needs ε₁ near −3.5 and a small ε₂.", "From 6.24 eV to 6.35 eV, ε₁ is negative for one polarisation and positive for another. But to count as hyperbolic it has to be larger in size than ε₂ in both, and no such range is 0.05 eV wide. Within that stretch it comes nearest at 6.28 eV, where ε is −0.31 + 8.5i along b and 0.31 + 8.2i perpendicular to the bc plane."]}, "run_times": {"this_property": ["r²SCAN+rVV10 single point with independent-particle optics (12 atoms, 192 k-points, 48-point k-mesh for the optics, 218 bands, k·p interpolation between the k-points): 1.7 min on 16 vCPUs (AMD EPYC)."]}}